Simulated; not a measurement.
{"formula": "Ag2InGaS4", "space_group": "I-4", "property": "effective masses", "method": {"name": "r²SCAN without spin–orbit coupling or phonons, as the bare bands' conductivity masses, averaged over each edge's carriers at 300 K", "program": "The DFT code and BoltzTraP2 26.3.1", "known_error": "In our tests against HSE06 with spin–orbit coupling, r²SCAN's mean masses were 8% off for the electrons of 12 semiconductors and 13% off for the holes of nine, which were mostly too light."}, "notes": ["A carrier's mass is the harmonic mean over directions.", "The distance to the next band is the least at one k-point, among the states within 0.1 eV of the edge.", "The remaining notes are on the crystal's structure and ground state.", "r²SCAN puts Cu's and Ag's filled d levels too high, so such a compound's gap is typically 0.6 to 1.1 eV too narrow, and can close."], "structure": {"cell": {"a": 5.824, "c": 10.872}, "sites": [["Ag", "2a", 0, 0, 0], ["Ag", "2c", 0, 0.5, 0.25], ["In", "2b", 0, 0, 0.5], ["Ga", "2d", 0, 0.5, 0.75], ["S", "8g", 0.2244, 0.2653, 0.6316]], "relaxed_in": "r²SCAN", "starting_structure": "a calculated one from the Materials Project"}, "values": {"electron_mass_mₑ": 0.17, "electron_masses_by_direction_mₑ": {"in the ab plane": 0.18, "along c": 0.16}, "electron_density_of_states_mass_mₑ": 0.16, "effective_density_of_conduction_states_at_300_K_per_cm3": 1.7e+18, "conduction_bottom_at": "Γ", "distance_to_the_next_conduction_band_eV": 1.94, "hole_mass_mₑ": 1.0, "hole_masses_by_direction_mₑ": {"in the ab plane": 1.3, "along c": 0.74}, "hole_density_of_states_mass_mₑ": 1.3, "effective_density_of_valence_states_at_300_K_per_cm3": 3.7e+19, "valence_top_at": "Γ", "distance_to_the_next_valence_band_eV": 0.14}, "ground_state": {"method": "r²SCAN", "program": "dft", "energy_above_hull_meV_per_atom": 0, "magnetic_order": "none"}, "run_times": {"this_property": ["r²SCAN single point with band energies (8 atoms, 4×4×4 k-mesh, bands at 48 k-points): 9 s on 4 vCPUs (AMD EPYC).", "r²SCAN single point with band energies, 5 runs (8 atoms, 4×4×4 k-mesh): from 10 s (bands at 153 k-points) to 25 s (bands at 259 k-points) on 16 vCPUs, summing to 69 s.", "BoltzTraP2, band interpolation and Boltzmann transport (8 atoms, 4 bands, 695 irreducible k-points): 33 s on 4 vCPUs (AMD EPYC).", "Together these used 21 vCPU-minutes."]}}